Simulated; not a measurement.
{"formula": "Zr3Fe7ZnAl", "space_group": "R3m", "property": "relaxed structure and formation energy", "method": {"name": "r²SCAN", "program": "dft", "known_error": "On magnetic metals in our tests, it missed measured formation enthalpies by 0.08 eV per atom and volumes by 2% on average. Its competing phases and elements may have used any of our builds. Put on one zero, their energies agreed within 0.13 meV per atom in nine of ten, but about one magnetic run in fifty ended in another state."}, "notes": ["A learned potential took the relaxation's first steps, and DFT finished it. No distortion of lower symmetry was looked for, except any that an order of spins or orbitals brings, so the crystal may be unstable against one.", "The hull is built from a list of measured and predicted phases of these elements, in the same method. Most of those were relaxed by a learned potential and then loosely by DFT, which in a few left the potential's cell as it was.", "In our tests the cohesive energies of 22 transition metals missed by 0.4 eV per atom on average, and a compound carries its elements' errors in proportion.", "The states at the Fermi level are averaged over about 0.1 eV.", "A label such as Zr1 counts that element's sites, in the structure's order.", "Our list of phases has no other structure of this formula, so none was compared.", "r²SCAN puts the magnetic metals Cr, Fe and Co too low in energy beside many of their compounds, so one that has been made can seem unstable, most of all where that element is among its competing phases. In our tests, the formation energies of CoSb, Co₂P, Zr₂Co, HfCo₂, FeGe, FeSi and Cr₃Si lay about 0.1 to 0.2 eV per atom above measured ones, but those of Pt's alloys with Cr or Fe (CrPt₃, FePt, FePt₃ and Fe₃Pt) lay about as far below.", "r²SCAN can give a metal moments that are too large, or that the real one lacks, and can choose the wrong order."], "values": {"formation_energy_eV_per_atom": -0.176, "energy_above_hull_meV_per_atom": 60, "cohesive_energy_eV_per_atom": 4.74, "band_gap_eV": 0.0, "states_at_fermi_level_per_eV_per_atom": 0.46, "unenhanced_sommerfeld_coefficient_mJ_per_K2_per_mol_of_atoms": 1.07, "density_g_per_cm3": 7.28, "volume_Å3_per_atom": 14.38, "magnetic_order": "antiferromagnetic", "kind_of_order_is_decided_in_this_method": true, "net_moment_μB_per_formula_unit": 0.0, "dimensions_of_bonding": 3, "is_polar": true, "nearest_neighbours_Å": {"Fe–Fe": 2.43, "Fe–Zn": 2.53, "Zr–Fe": 2.82, "Fe–Al": 2.85, "Zr–Zn": 2.91}, "neighbours": {"Zr1": "12 Fe (3 at 2.82, 3 at 2.89 and 6 at 2.91 Å), 3 Al at 3.01 Å and 1 Zr at 3.08 Å", "Zr2": "3 Zn at 2.91 Å, 9 Fe (6 at 2.92 and 3 at 2.98 Å) and 4 Zr at 3.08 Å", "Zr3": "9 Fe (6 at 2.88 and 3 at 3.05 Å), 3 Zn at 2.92 Å, 1 Al at 2.98 Å and 3 Zr at 3.08 Å", "Fe1": "6 Fe (3 at 2.43 and 3 at 2.45 Å), 3 Zr at 2.89 Å and 3 Al at 2.90 Å [icosahedron]", "Fe2": "5 Fe (1 at 2.45, 2 at 2.46 and 2 at 2.49 Å), 1 Zn at 2.54 Å, 1 Al at 2.85 Å and 5 Zr (2 at 2.91, 2 at 2.92 and 1 at 3.05 Å) [icosahedron]", "Fe3": "5 Fe (1 at 2.43, 2 at 2.46 and 2 at 2.49 Å), 1 Zn at 2.53 Å, 4 Zr (1 at 2.82, 2 at 2.88 and 1 at 2.98 Å) and 2 Al at 2.89 Å [icosahedron]", "Zn": "6 Fe (3 at 2.53 and 3 at 2.54 Å) and 6 Zr (3 at 2.91 and 3 at 2.92 Å) [icosahedron]", "Al": "12 Fe (3 at 2.85, 6 at 2.89 and 3 at 2.90 Å) and 4 Zr (1 at 2.98 and 3 at 3.01 Å)"}, "lowest_mixture_of_other_formulas": [{"formula": "ZrFe5", "space_group": "F-43m", "share_of_atoms": 0.5, "formation_energy_eV_per_atom": -0.113, "structure_is_by_analogy": true}, {"formula": "ZrFe2", "space_group": "Fd-3m", "share_of_atoms": 0.25, "formation_energy_eV_per_atom": -0.199, "structure_is_from": "the Materials Project"}, {"formula": "ZrZnAl", "space_group": "Imma", "share_of_atoms": 0.25, "formation_energy_eV_per_atom": -0.517, "structure_is_by_analogy": true}], "energy_above_that_mixture_meV_per_atom": 60}, "structure": {"cell": {"a": 4.948, "c": 24.411}, "sites": [["Zr", "3a", 0, 0, 0], ["Zr", "3a", 0, 0, 0.1263], ["Zr", "3a", 0, 0, 0.5066], ["Fe", "3a", 0, 0, 0.3143], ["Fe", "9b", 0.1659, 0.8341, 0.3961], ["Fe", "9b", 0.1674, 0.8326, 0.9004], ["Zn", "3a", 0, 0, 0.815], ["Al", "3a", 0, 0, 0.6285]], "relaxed_in": "r²SCAN", "before_relaxation": {"source": "a calculated one, made by putting other elements into a structure from the Materials Project or the Crystallography Open Database and relaxing it with the learned potential PET-OMat", "space_group": "R3m", "cell": {"a": 4.909, "c": 24.213}, "sites": [["Zr", "3a", 0, 0, 0], ["Zr", "3a", 0, 0, 0.1249], ["Zr", "3a", 0, 0, 0.51], ["Fe", "3a", 0, 0, 0.3157], ["Fe", "9b", 0.166, 0.834, 0.397], ["Fe", "9b", 0.1688, 0.8312, 0.9017], ["Zn", "3a", 0, 0, 0.8162], ["Al", "3a", 0, 0, 0.6308]]}}, "notes_on_the_results": {"notes": ["The formation energy is relative to ω-Zr (lower in r²SCAN than its usual form), ferromagnetic bcc Fe, hcp Zn and fcc Al."]}, "run_times": {"relaxation_and_ground_state": ["The learned potential PET-OMat, first guess at the structure, which DFT may not use (12 atoms): 10 s on 4 vCPUs (Intel Xeon).", "r²SCAN single point, 3 runs (12 atoms, spin-polarised): from 40 s (64 k-points) to 69 s (256 k-points, light settings) on 4 vCPUs (AMD EPYC), summing to 2.8 min.", "r²SCAN relaxation, 5 runs (spin-polarised): from 26 s to 96 s (both of those: 12 atoms, 256 k-points, 7 steps) on 16 vCPUs (AMD EPYC), summing to 4.4 min.", "r²SCAN single point, 8 runs (12 atoms, 256 k-points, light settings): from 14 s to 32 s (spin-polarised) on 4 vCPUs (AMD EPYC), summing to 3.6 min.", "r²SCAN single point, 27 runs (spin-polarised): from 12 s to 1.7 min (both of those: 12 atoms, 256 k-points, light settings) on 16 vCPUs (AMD EPYC), summing to 18 min.", "r²SCAN single point with band energies (24 atoms, 256 k-points, bands at 88 k-points, spin-polarised): 82 s on 16 vCPUs (AMD EPYC).", "Together these used 6.8 vCPU-hours."]}}